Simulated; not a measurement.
{"formula": "NiSeO3·2H2O", "space_group": "P2_1/c", "property": "electric field gradients and quadrupole couplings", "method": {"name": "r²SCAN+U (U = 2.4 eV on Ni)", "program": "our DFT code", "known_error": "In our tests on 74 crystals, none a known magnet or with a U, 83 quadrupole couplings lay typically 10% from the measured ones, but small ones can be far off, and in four salts with nearly degenerate d orbitals Fe's Mössbauer splittings were mostly 1.6 to 3 times too large."}, "notes": ["The gradients are for atoms at rest. Vzz is the tensor's principal value of largest size. A coupling is the size of eQVzz/h, for the isotope's tabulated quadrupole moment Q (Stone, IAEA, INDC(NDS)-0833, 2021). A site's number counts its element's sites in the structure's order.", "The gradient at Ni is less sure than the known error says. In our repeats of gradients over 0.3 × 10²¹ V/m² that passed our other checks, our DFT code's and VASP's sizes differed by over a quarter at 17 of 48 sites of Ni and 12 of 44 of Ir, against 4% of all others.", "The gradients are those of the magnetic state, whose order, uneven filling of the orbitals or slight distortion can give a site a gradient or an asymmetry that the structure's symmetry forbids. Where it makes a site's atoms differ, the largest is given. An NQR line leaves out the hyperfine field of that order, which would split it.", "Our tests had no ²H. Where water or a CH₃, NH₃ or NH₄ group turns, a measured coupling is an average, and can be far smaller.", "The remaining notes are on the crystal's structure and ground state.", "In our tests on oxides of divalent Mn or Ni, the gap in r²SCAN with a U was mostly too narrow, by up to 1.8 eV.", "r²SCAN+U can choose the wrong magnetic order, or give one to a crystal that really has none."], "caution": "Some of these results are doubtful; see the notes after them.", "values": {"sites": {"Ni": {"Vzz_1e21_V_per_m2": -2.8, "asymmetry": 0.58, "isotope": "61Ni", "quadrupole_coupling_size_MHz": 11.0, "highest_NQR_line_MHz": 5.79}, "H1": {"Vzz_1e21_V_per_m2": 3.27, "asymmetry": 0.15, "isotope": "2H", "quadrupole_coupling_size_MHz": 0.226, "highest_NQR_line_MHz": 0.178}, "H2": {"Vzz_1e21_V_per_m2": 3.74, "asymmetry": 0.12, "isotope": "2H", "quadrupole_coupling_size_MHz": 0.259, "highest_NQR_line_MHz": 0.202}, "H3": {"Vzz_1e21_V_per_m2": 3.28, "asymmetry": 0.08, "isotope": "2H", "quadrupole_coupling_size_MHz": 0.226, "highest_NQR_line_MHz": 0.175}, "H4": {"Vzz_1e21_V_per_m2": 2.85, "asymmetry": 0.11, "isotope": "2H", "quadrupole_coupling_size_MHz": 0.197, "highest_NQR_line_MHz": 0.153}, "Se": {"Vzz_1e21_V_per_m2": -35.4, "asymmetry": 0.09}, "O1": {"Vzz_1e21_V_per_m2": 13.8, "asymmetry": 0.11, "Vzz_axis": "towards a neighbouring Se", "isotope": "17O", "quadrupole_coupling_size_MHz": 8.51, "highest_NQR_line_MHz": 2.55}, "O2": {"Vzz_1e21_V_per_m2": 13.9, "asymmetry": 0.45, "Vzz_axis": "towards a neighbouring Se", "isotope": "17O", "quadrupole_coupling_size_MHz": 8.57, "highest_NQR_line_MHz": 2.48}, "O3": {"Vzz_1e21_V_per_m2": -14.0, "asymmetry": 0.72, "Vzz_axis": "at 84° to the line to its nearest atom, an H", "isotope": "17O", "quadrupole_coupling_size_MHz": 8.68, "highest_NQR_line_MHz": 2.41}, "O4": {"Vzz_1e21_V_per_m2": -10.9, "asymmetry": 0.92, "Vzz_axis": "at 84° to the line to its nearest atom, an H", "isotope": "17O", "quadrupole_coupling_size_MHz": 6.75, "highest_NQR_line_MHz": 1.81}, "O5": {"Vzz_1e21_V_per_m2": 13.3, "asymmetry": 0.31, "Vzz_axis": "towards a neighbouring Se", "isotope": "17O", "quadrupole_coupling_size_MHz": 8.24, "highest_NQR_line_MHz": 2.43}}}, "structure": {"cell": {"a": 6.449, "b": 8.712, "c": 9.097, "beta": 125.31}, "sites": [["Ni", "4e", 0.1679, 0.1374, 0.0193], ["H", "4e", 0.0799, 0.1317, 0.6423], ["H", "4e", 0.308, 0.0758, 0.6332], ["H", "4e", 0.3049, -0.0164, 0.2969], ["H", "4e", 0.43, 0.1481, 0.3742], ["Se", "4e", 0.2349, 0.6528, 0.3363], ["O", "4e", 0.0902, 0.6715, 0.7641], ["O", "4e", 0.1402, 0.5935, 0.4692], ["O", "4e", 0.1578, 0.1408, 0.5765], ["O", "4e", 0.4078, 0.0642, 0.292], ["O", "4e", 0.4591, 0.2009, 0.0009]], "relaxed_in": "r²SCAN+U (U = 2.4 eV on Ni)", "starting_structure": "a measured one from the Crystallography Open Database"}, "ground_state": {"method": "r²SCAN+U", "program": "our DFT code", "energy_above_hull_meV_per_atom": 0, "magnetic_order": "antiferromagnetic"}, "notes_on_the_results": {"notes": ["By Löwdin's projections, O1's p orbital along the axis of Vzz holds 1.41 electrons, and the two across it 1.80 each on average; O2's p orbital along the axis of Vzz holds 1.43 electrons, and the two across it 1.82 each on average; O3's p orbital along the axis of Vzz holds 1.94 electrons, and the two across it 1.58 each on average. These counts move charge from anions to cations, so they compare only between sites with like neighbours, and to about 0.03 electron. In our tests such counts followed large changes of a gradient, but not always those of about 10%.", "Where the asymmetry is near 1, Vzz's sign and axis say little.", "The remaining notes are on the crystal's structure and ground state.", "In rougher runs, whose k-points may differ, another magnetic order has nearly the lowest one's energy, and a gap in r²SCAN+U that is about 0.4 eV narrower."]}, "run_times": {"this_property": ["Our DFT code, r²SCAN+U single point with electric field gradients (88 atoms, 48 k-points, spin-polarised): 1.8 min on 16 vCPUs (AMD EPYC).", "Our DFT code, r²SCAN+U single point (88 atoms, 48 k-points, spin-polarised): 2.6 min on 16 vCPUs (AMD EPYC).", "Together these used 70 vCPU-minutes."]}}